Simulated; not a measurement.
{"formula": "Cu2HgGeSe2S2", "space_group": "C2", "property": "electric field gradients and quadrupole couplings", "method": {"name": "r²SCAN", "program": "dft", "known_error": "These runs use's own PAW data, which differ from the ground state's."}, "notes": ["The gradients are for atoms at rest. Vzz is the tensor's principal value of largest size. A coupling is the size of eQVzz/h, for the isotope's tabulated quadrupole moment Q (Stone, IAEA, INDC(NDS)-0833, 2021).", "Spin–orbit coupling is left out, which can move the gradients at and beside Hg. In our tests it moved some heavy elements' by next to nothing, and Bi's in Bi₂Se₃ by over half.", "We haven't compared a gradient at Hg with measurement, so the known error doesn't cover it.", "The remaining notes are on the crystal's structure and ground state.", "The ground state's two gaps alone don't show whether spin–orbit coupling has inverted the bands.", "r²SCAN puts Cu's and Ag's filled d levels too high, so such a compound's gap is typically 0.6 to 1.1 eV too narrow, and can close."], "structure": {"cell": {"a": 12.11, "b": 5.64, "c": 5.656, "beta": 117.1}, "sites": [["Cu", "4c", 0.2505, 0, 0.2803], ["Hg", "2a", 0, 0.5024, 0], ["Ge", "2b", 0, 0.0176, 0.5], ["Se", "4c", 0.1398, 0.7805, 0.8652], ["S", "4c", 0.1323, 0.234, 0.4036]], "relaxed_in": "r²SCAN", "starting_structure": "a calculated one from the Open Quantum Materials Database"}, "values": {"sites": {"Cu": {"Vzz_1e21_V_per_m2": -1.79, "asymmetry": 0.53, "isotope": "63Cu", "quadrupole_coupling_size_MHz": 9.52, "highest_NQR_line_MHz": 4.98}, "Hg": {"Vzz_1e21_V_per_m2": 9.89, "asymmetry": 0.07, "Vzz_axis": "at 51° to its shortest bond (to S)", "isotope": "201Hg", "quadrupole_coupling_size_MHz": 92.5, "highest_NQR_line_MHz": 46.3}, "Ge": {"Vzz_1e21_V_per_m2": -1.03, "asymmetry": 0.15, "isotope": "73Ge", "quadrupole_coupling_size_MHz": 4.9, "highest_NQR_line_MHz": 0.816}, "Se": {"Vzz_1e21_V_per_m2": 26.0, "asymmetry": 0.58}, "S": {"Vzz_1e21_V_per_m2": 11.2, "asymmetry": 0.5, "isotope": "33S", "quadrupole_coupling_size_MHz": 18.7, "highest_NQR_line_MHz": 9.76}}}, "ground_state": {"method": "r²SCAN", "program": "dft", "energy_above_hull_meV_per_atom": 19, "magnetic_order": "none"}, "run_times": {"this_property": ["r²SCAN single point with electric field gradients (8 atoms, 2,560 k-points): 2.1 min on 16 vCPUs (Intel Xeon).", "r²SCAN single point with electric field gradients on a coarser k-mesh as a check (8 atoms, 1,024 k-points): 1.8 min on 4 vCPUs (Intel Xeon).", "Together these used 41 vCPU-minutes."]}}